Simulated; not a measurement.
{"formula": "W5Mo", "space_group": "Cmmm", "property": "surface energy and work function", "of": {"face": "(0 1 0)", "terminations": ["WMo, with 2 W at 2.24 Å beneath it as cut", "2 W, with 2 W at 2.24 Å beneath it as cut"]}, "method": {"name": "r²SCAN on a slab", "program": "dft", "known_error": "In our r²SCAN tests, work functions were 0.2 eV too low on average and up to 0.7 (37 faces of 16 crystals), and five elements' mean surface energies within 21% of measurement; compounds' are untested."}, "notes": ["The surface stress is rough: in our test on one face of a metal, it went from 0.8 to 1.9 N/m with the mesh and the thickness.", "The cut breaks 28.2 W–Mo (2.74 to 3.16 Å) and 28.2 W–W (2.74 to 3.17 Å) bonds per nm², for the two new faces together.", "The slab's two sides differ, so its energy and stress are their means, and any pair of numbers is in the order of the terminations.", "The slab is bare and stoichiometric. A learned potential (PET-OMat) chose its cut and starting positions, from which r²SCAN relaxed it, with its middle held. A reconstruction may have been missed, and no other thickness was tried.", "The values leave out spin–orbit coupling."], "values": {"mean_surface_energy_J_per_m2": 3.41, "work_function_eV": [4.72, 4.87], "mean_tensile_surface_stress_averaged_over_directions_N_per_m": 4.0, "outer_atoms_move_out_from_slab_middle_A": [{"W": -0.1, "Mo": -0.07}, {"W": -0.08}]}, "structure": {"cell": {"a": 3.166, "b": 13.433, "c": 4.478}, "sites": [["W", "2a", 0, 0, 0], ["W", "4i", 0, 0.3335, 0], ["W", "4j", 0, 0.1666, 0.5], ["Mo", "2c", 0.5, 0, 0.5]], "relaxed_in": "r²SCAN", "starting_structure": "a calculated one from the Alexandria database", "slab": {"atoms": 12, "thickness_A": 13.4, "surface_cell": {"a": 3.17, "b": 4.48, "gamma": 90.0}}}, "ground_state": {"method": "r²SCAN", "program": "dft", "energy_above_hull_meV_per_atom": 8, "magnetic_order": "none"}, "run_times": {"this_property": ["The learned potential PET-OMat, first guess at the structure, which DFT may not use (6 atoms): 13 s on 4 vCPUs (AMD EPYC).", "The learned potential PET-OMat, screening and relaxations of candidate slabs, 3 runs (at most 112 atoms): from 24 s (1 face) to 99 s (15 faces) on 16 vCPUs, summing to 2.7 min.", "r²SCAN relaxation in a fixed cell, 4 runs (cell with vacuum): from 12 s (12 atoms, 108 k-points, 5 steps) to 2.1 min (48 atoms, 30 k-points, 6 steps) on 16 vCPUs (Intel Xeon), summing to 5.3 min.", "r²SCAN single point, 8 runs: from 18 s (12 atoms, 234 k-points, cell with vacuum) to 2.1 min (48 atoms, 63 k-points, cell with vacuum) on 16 vCPUs (Intel Xeon), summing to 7.5 min.", "Together these used 4.1 vCPU-hours.", "These runs were for 4 cuts of its faces together."]}}